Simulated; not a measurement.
{"formula": "BiRuO4", "space_group": "Cmcm", "property": "effective masses", "method": {"name": "r²SCAN without spin–orbit coupling or phonons, as the bare bands' conductivity masses, averaged over each edge's carriers at 300 K", "program": "The DFT code and BoltzTraP2 26.3.1", "known_error": "We have no test on magnets or on bands as narrow as its holes', whose masses depend strongly on the functional, and whose real carriers often hop as small polarons."}, "notes": ["A carrier's mass is the harmonic mean over directions.", "The distance to the next band is the least at one k-point, among the states within 0.1 eV of the edge.", "The masses are averaged over magnetic domains.", "Spin–orbit coupling on its heavy atoms can change the masses markedly.", "The moments are held in their order, which a real crystal may have lost at 300 K. Another order, even of nearly the same energy, can halve or double a heavy mass.", "The remaining notes are on the crystal's structure and ground state.", "The ground state's two gaps alone don't show whether spin–orbit coupling has inverted the bands.", "The magnetic orders were compared without spin–orbit coupling, which is strong on Ru, and can change which is lowest.", "r²SCAN can choose the wrong magnetic order, or give one to a crystal that really has none."], "caution": "Some of these results are doubtful; see the notes after them.", "structure": {"cell": {"a": 3.853, "b": 14.692, "c": 5.498}, "sites": [["Bi", "4c", 0, 0.3149, 0.25], ["Ru", "4c", 0, 0.0854, 0.25], ["O", "4a", 0, 0, 0], ["O", "4c", 0, 0.5949, 0.25], ["O", "8f", 0, 0.188, 0.0145]], "relaxed_in": "r²SCAN", "starting_structure": "a calculated one from the Open Quantum Materials Database"}, "values": {"electron_mass_mₑ": 2.1, "electron_masses_by_direction_mₑ": {"along a": 1.1, "along c": 2.9, "along b": 6.9}, "electron_density_of_states_mass_mₑ": 7.8, "effective_density_of_conduction_states_at_300_K_per_cm3": 5.5e+20, "distance_to_the_next_conduction_band_of_its_spin_eV": 0.0, "hole_mass_mₑ": 3.0, "hole_masses_by_direction_mₑ": {"along a": 1.5, "along b": 6.4, "along c": 6.5}, "hole_density_of_states_mass_mₑ": 8.3, "effective_density_of_valence_states_at_300_K_per_cm3": 6e+20, "distance_to_the_next_valence_band_of_its_spin_eV": 0.0}, "ground_state": {"method": "r²SCAN", "program": "dft", "energy_above_hull_meV_per_atom": 16, "magnetic_order": "antiferromagnetic"}, "notes_on_the_results": {"notes": ["The gap of these bands, 0.80 eV, is well under HSE06's, 2.01, so their edges may be other states than the real ones, or have other shapes.", "The magnetic cell is twice as large as the crystal's primitive cell. That folds the bands, so the next band can be the same one, brought from another wavevector.", "The remaining notes are on the crystal's structure and ground state.", "The crystal lies 16 meV per atom above another structure of this formula, one from Alexandria in space group P2_1/c.", "Without a U, the gap in r²SCAN of a compound with moments on an open d shell can be several times too narrow."]}, "run_times": {"this_property": ["r²SCAN single point with band energies, 7 runs (24 atoms, 120 k-points, spin-polarised): from 13 s (bands at 2 k-points) to 67 s (bands at 320 k-points) on 16 vCPUs (AMD EPYC), summing to 5.2 min.", "BoltzTraP2, band interpolation and Boltzmann transport (24 atoms, 20 bands, 691 irreducible k-points): 35 s on 4 vCPUs (AMD EPYC).", "Together these used 85 vCPU-minutes."]}}